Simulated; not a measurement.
{"formula": "Cu2BeSnSe4", "space_group": "I-4", "property": "point defect", "of": {"defect": "Cu on Sn's site"}, "method": {"name": "DD-RSH-CAM supercell at one k-point, with the atoms held where r²SCAN left them after a search in PBEsol, and corrected for its size", "program": "VASP 6.6.1, with our DFT code for the band gap and the permittivities, and pydefect 0.10.1 for the correction"}, "notes": ["Those differ slightly, which adds to the error of any difference between the runs, and can by itself fail a check.", "Charges from +1 to −3 were calculated, in a supercell of 48 atoms whose images lie 10.4 Å apart. There, at one mean-value k-point, away from Γ, VASP relaxed 16 defect structures with PBEsol, and then, with r²SCAN, the best at each charge that the defect held. A relaxation stops, often at its first step in the second functional, once it is predicted to gain under 4 meV more in the first or 8 meV in the second, and that gain is counted. One that runs out of steps may have up to 50 meV left. The size correction (after Kumagai and Oba) uses a static permittivity of 11.9 to 12.5 by axis, from our DFT code's perturbation theory with r²SCAN. That functional gives this crystal a direct gap of only 0.48 eV, so the permittivity is a rough one, from a coarse k-mesh that avoids the points of high symmetry.", "Where Cu has a partly filled d or f shell, its levels are less sure, since its structures and spins come from semilocal functionals, and a hybrid too can misplace such a shell.", "Each charge's spin was chosen at a k-point that splits degenerate levels, and in PBEsol unless another came close there, so a higher one may be the true one. Only the nearest neighbours are listed, so longer bonds may be left out.", "The remaining notes are on the crystal's structure and ground state.", "r²SCAN puts Cu's and Ag's filled d levels too high, so such a compound's gap is typically 0.6 to 1.1 eV too narrow, and can close."], "caution": "Some of these results are doubtful; see the notes after them.", "structure": {"cell": {"a": 5.593, "c": 11.016}, "sites": [["Cu", "2a", 0, 0, 0], ["Cu", "2c", 0, 0.5, 0.25], ["Be", "2b", 0, 0, 0.5], ["Sn", "2d", 0, 0.5, 0.75], ["Se", "8g", 0.224, 0.2507, 0.3871]], "relaxed_in": "r²SCAN", "starting_structure": "a calculated one, made by putting other elements into a structure from the Materials Project or the Crystallography Open Database and relaxing it with the learned potential PET-OMat"}, "values": {"host_band_gap_eV": 1.53, "stable_charges": [0, -1, -2], "further_charges_may_be_stable": true, "transition_levels": [{"charges": "0/-1", "above_valence_band_eV": 0.6, "below_conduction_band_eV": 0.93}, {"charges": "-1/-2", "above_valence_band_eV": 0.72, "below_conduction_band_eV": 0.81}]}, "ground_state": {"method": "r²SCAN", "program": "our DFT code", "energy_above_hull_meV_per_atom": 18, "magnetic_order": "none"}, "notes_on_the_results": {"notes": ["VASP then ran DD-RSH-CAM on four of the defect's structures and on the perfect cell, with the atoms held. Those are the states that were stable in r²SCAN or might become so, with any other spin that lay lowest in PBEsol but that neither of the two could hold, and the hybrid hasn't tested any other charge. The valence-band top is the perfect cell's highest level, moved by r²SCAN's step from its k-point to the true top, and the gap of 1.5 eV is DD-RSH-CAM's by our DFT code. These values leave out spin–orbit coupling, which narrows the ground state's gap by 0.03 eV. DD-RSH-CAM's share of exact exchange falls from 100% at short range to 9% at long range, which is the inverse of the crystal's electronic permittivity, and is half way between at 0.4 Å. In our tests DD-RSH-CAM gives Cu₂O its measured gap, but makes those of CuCl, CuBr and CuI 0.5 to 0.8 eV too wide.", "As the Fermi level rises through the gap, the defect's charge goes from 0 to −1, then −2. (0/−1) lies 0.60 eV above the valence-band top and 0.93 eV below the conduction-band bottom. (−1/−2) lies 0.72 eV above the valence-band top and 0.81 eV below the conduction-band bottom. No positive state was found to be stable in the gap.", "Counting from the valence-band top, the study from r²SCAN's energies, in HSE06's gap of 1.2 eV, has (0/−1) at 0.70 eV; (−1/−2) at 1.16 eV. That puts (0/−1) 0.50 eV and (−1/−2) 0.03 eV below HSE06's conduction-band bottom. Not all of that study's levels are settled.", "At a charge of −2, with one unpaired electron and 88% of the atoms' spin on one Cu, it has 4 Se at 2.42 Å, where Sn had 4 Se at 2.57 Å. At a charge of −1, with two unpaired electrons and 47% of the atoms' spin on one Cu, it has 4 Se at 2.42 Å, where Sn had 4 Se at 2.57 Å. At a charge of 0, with three unpaired electrons and 60% of the atoms' spin on two Cu, it has 4 Se at 2.42 Å, where Sn had 4 Se at 2.57 Å.", "At a charge of 0, DD-RSH-CAM leaves a force of 0.9 eV/Å, net of any in the perfect cell, on an atom, so that state might gain up to some tenths of an eV by relaxing. At a charge of 0 and −1 a carrier has a wide orbital, which in so small a cell gains up to 0.17 eV too much by exchange with itself, so it may be bound that much less.", "The closed shell at a charge of −3 didn't come out stable, but may be, since in r²SCAN the size correction and the valence-band top's move to HSE06's come to over two thirds of its level's height.", "The charge −1 is stable by only 0.06 eV, which is within this method's error, so it may not be stable at all."], "on_the_method": {"known_error": "This sort of defect wasn't checked systematically, but donors' levels deeper than 0.1 eV were 0.4 eV from measured ones on average, and anion vacancies' 0.2 eV."}}, "run_times": {"this_property": ["Our DFT code, r²SCAN DFPT permittivity and Born charges with their ground state (8 atoms, 245 k-points, further k-points of its own for the field's response): 88 s on 16 vCPUs (AMD EPYC).", "Our DFT code, RPA@r²SCAN dielectric matrix at one q-point with its ground state (8 atoms, 4 k-points, 719 empty bands, 150 eV screening cutoff): 12 s on 16 vCPUs (AMD EPYC).", "Our DFT code, DD-RSH-CAM single point (8 atoms, 5×5×5 k-mesh): 77 s on 16 vCPUs (Intel Xeon).", "Our DFT code, DD-RSH-CAM's screened stand-in single point with band energies (8 atoms, 5×5×5 k-mesh, bands at 1 k-point): 88 s on 16 vCPUs (AMD EPYC).", "Our DFT code, r²SCAN single point (8 atoms, 4×4×4 k-mesh): 7 s on 4 vCPUs (AMD EPYC).", "Our DFT code, HSE06 single point with band energies (8 atoms, 5×5×5 k-mesh, bands at 1 k-point): 70 s on 16 vCPUs (AMD EPYC).", "Our DFT code, r²SCAN single point with band energies (8 atoms, 128 k-points, bands at 4 k-points): 10 s on 4 vCPUs (AMD EPYC).", "Our DFT code, r²SCAN DFPT permittivity and Born charges with their ground state (8 atoms, 4×4×4 k-mesh): 12 min on 4 vCPUs (AMD EPYC).", "Our DFT code, r²SCAN DFPT Γ-point phonons with their ground state (8 atoms, 4×4×4 k-mesh): 11 min on 16 vCPUs (AMD EPYC).", "pydefect, finite-size charge corrections, 21 runs: 2 to 3 s each on 4 vCPUs (AMD EPYC), summing to 48 s.", "Its runs, timed or not, include those on the perfect crystal, and the semilocal search for the defect's structures."]}}